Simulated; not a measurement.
{"formula": "Cu2HgO", "space_group": "I4_1/amd", "property": "electric field gradients and quadrupole couplings", "method": {"name": "r²SCAN", "program": "dft", "known_error": "These runs use's own PAW data, which differ from the ground state's."}, "notes": ["The gradients are for atoms at rest. Vzz is the tensor's principal value of largest size. A coupling is the size of eQVzz/h, for the isotope's tabulated quadrupole moment Q (Stone, IAEA, INDC(NDS)-0833, 2021).", "Spin–orbit coupling is left out, which can move the gradients at and beside Hg. In our tests it moved some heavy elements' by next to nothing, and Bi's in Bi₂Se₃ by over half.", "We haven't compared a gradient at Hg with measurement, so the known error doesn't cover it.", "The remaining notes are on the crystal's structure and ground state.", "r²SCAN binds monovalent Cu in oxides too weakly against divalent Cu and the metal, by about 0.1 eV for each Cu atom in our test against measurement. So it makes Cu₂O unstable against CuO and Cu, though the real one is stable.", "r²SCAN puts Cu's and Ag's filled d levels too high, so such a compound's gap is typically 0.6 to 1.1 eV too narrow, and can close."], "values": {"sites": {"Cu": {"Vzz_1e21_V_per_m2": -7.58, "asymmetry": 0.11, "isotope": "63Cu", "quadrupole_coupling_size_MHz": 40.3, "highest_NQR_line_MHz": 20.2}, "Hg": {"Vzz_1e21_V_per_m2": 7.94, "asymmetry": 0.0, "Vzz_axis": "along c", "isotope": "201Hg", "quadrupole_coupling_size_MHz": 74.3, "highest_NQR_line_MHz": 37.2}, "O": {"Vzz_1e21_V_per_m2": 4.34, "asymmetry": 0.0, "isotope": "17O", "quadrupole_coupling_size_MHz": 2.68, "highest_NQR_line_MHz": 0.805}}}, "structure": {"origin_choice": 2, "cell": {"a": 5.207, "c": 10.319}, "sites": [["Cu", "8c", 0, 0, 0], ["Hg", "4b", 0, 0.25, 0.375], ["O", "4a", 0, 0.75, 0.125]], "relaxed_in": "r²SCAN", "starting_structure": "a calculated one from the Alexandria database"}, "ground_state": {"method": "r²SCAN", "program": "dft", "energy_above_hull_meV_per_atom": 45, "magnetic_order": "none"}, "run_times": {"this_property": ["r²SCAN single point with electric field gradients (8 atoms, 245 k-points): 26 s on 4 vCPUs (Intel Xeon)."]}}